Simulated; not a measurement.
{"formula": "C8H20N2O9", "space_group": "C2/c", "property": "orbital make-up of the electronic states", "method": {"name": "r²SCAN+rVV10, with Löwdin's projections of the states", "program": "our DFT code", "known_error": "In our tests on 61 crystals, our DFT code and VASP agreed within 0.05 eV on a centre and 1 point on a share nine times in ten, but another choice of orbitals often changes a share by 10 to 60% of itself, and typically moves a centre by 0.1 eV, or by 0.3 for an early metal's d and 0.7 for a metal's p."}, "notes": ["Our DFT code projects the states on free atoms' orbitals, made orthogonal by Löwdin's method, and our own script averages over energy, so counts and shares are approximate.", "A shell's centre is the mean energy of the middle 80% of its filled states, over all its element's atoms, and its marks are the means around their 10% and 90% points. Its count includes its share of the bonds, so a formally empty shell has one too.", "What a shell has below the lowest energy that is counted, as in the 2s bands of N, O and F, is left out, so its count can be short.", "Energies are from the valence-band top, and states are counted down to −12 eV. A shell may have gaps between its marks, so its centre is a mean and needn't be a level. Weight in a distant band can pull a mark far out, and the centre too.", "The shares of the highest filled and the lowest empty state are means over any states that are degenerate with them. Those within 0.3 eV can differ, since a flatter band nearby can outweigh that state.", "The rest of the states lies in shells that aren't named, such as most elements' outer s, or in no orbital, as between the atoms.", "The remaining notes are on the crystal's structure and ground state.", "In a crystal of molecules, the gap in r²SCAN+rVV10 was typically 35 to 45% narrower than by G₀W₀ in our tests."], "values": {"filled_shells": {"C 2p": {"electrons_per_atom": 2.5, "centre_eV": -4.96, "lower_mark_eV": -9.3, "upper_mark_eV": -2.6}, "H 1s": {"electrons_per_atom": 0.6, "centre_eV": -5.61, "lower_mark_eV": -9.8, "upper_mark_eV": -2.7}, "O 2p": {"electrons_per_atom": 4.7, "centre_eV": -3.42, "lower_mark_eV": -7.5, "upper_mark_eV": -0.6}, "N 2p": {"electrons_per_atom": 4.0, "centre_eV": -6.69, "lower_mark_eV": -9.0, "upper_mark_eV": -3.2}}, "shares_within_0.3_eV_of_the_valence_band_top_percent": {"O 2p": 88, "C 2p": 5, "H 1s": 1, "N 2p": 1, "the rest": 5}, "shares_within_0.3_eV_of_the_conduction_band_bottom_percent": {"O 2p": 48, "C 2p": 47, "H 1s": 1, "the rest": 5}, "shares_of_the_highest_filled_state_percent": {"O 2p": 86, "C 2p": 7, "the rest": 6}, "shares_of_the_lowest_empty_state_percent": {"C 2p": 48, "O 2p": 47, "H 1s": 1, "the rest": 4}}, "structure": {"cell": {"a": 17.53, "b": 5.638, "c": 14.059, "beta": 102.13}, "sites": [["C", "8f", 0.08, 0.0141, 0.0838], ["C", "8f", 0.0862, 0.2369, 0.5416], ["C", "8f", 0.179, 0.3281, 0.8478], ["C", "8f", 0.2282, 0.1064, 0.8709], ["H", "8f", 0.0286, 0.263, 0.2144], ["H", "8f", 0.0604, 0.4197, 0.8165], ["H", "8f", 0.0762, 0.4319, 0.0697], ["H", "8f", 0.0807, 0.1537, 0.7755], ["H", "8f", 0.0837, 0.1931, 0.8963], ["H", "8f", 0.1871, 0.4119, 0.7806], ["H", "8f", 0.1916, 0.4586, 0.9061], ["H", "8f", 0.213, -0.0235, 0.8123], ["H", "8f", 0.2184, 0.0233, 0.9375], ["H", "8f", 0.2101, 0.3499, 0.1194], ["O", "4e", 0, 0.3687, 0.25], ["O", "8f", 0.0764, 0.0338, 0.1711], ["O", "8f", 0.0744, 0.4052, 0.6016], ["O", "8f", 0.0795, 0.1826, 0.0249], ["O", "8f", 0.1007, 0.2664, 0.4617], ["N", "8f", 0.0948, 0.2685, 0.8337]], "relaxed_in": "r²SCAN+rVV10", "starting_structure": "a measured one from the Crystallography Open Database"}, "ground_state": {"method": "r²SCAN+rVV10", "program": "our DFT code", "energy_above_hull_meV_per_atom": 104, "magnetic_order": "none"}, "run_times": {"this_property": ["Our DFT code, r²SCAN+rVV10 single point with density of states (78 atoms, 75 k-points, 484-point k-mesh for the density of states): 3.2 min on 16 vCPUs (AMD EPYC)."]}}